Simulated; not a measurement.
{"property": "binding of a point defect to a dislocation", "host": "InP", "host_structure": "zinc-blende", "dislocation": "90° Shockley partial", "burgers_vector": "1/6⟨112⟩, 2.41 Å long", "line": "⟨110⟩", "glide_plane": "{111}", "core": "In core", "form": "glide set, with the double-period reconstruction", "defect": "Ga in place of P", "series": ["Substitutes for P, and its vacancy, at the 90° Shockley partial (In core; double period) in InP, by defect", "Ga in place of P at the dislocations of InP, by dislocation"], "definition": "The defect's energy in the perfect crystal less that at its best place found at the core, each over the same cell without it, so that a positive value means attraction. The defect is defined by the atoms added and removed, and may take any shape. The main value has the Fermi level 64% of the way up each method's own gap, which is about as near to the middle as the clean cores stay neutral in HSE06, and on each side the charge that HSE06 makes stable there, among those found. The cores' own bands keep their filling.", "cell": "A periodic cell of 576 atoms, 16.7 Å long along the line, has two straight dislocations of opposite sign, joined by a ribbon of intrinsic stacking fault. Each lies 20 Å from the nearest other, and the cell was strained to cancel its mean stress, except along the line. The two cores are chemically unlike, and can carry opposite charges, which shifts each one's electrostatic potential. One dislocation takes the defect.", "method": "Plane-wave PAW DFT in our DFT code, at 0 K, with no vibrations or spin–orbit coupling. Every run has a cutoff of 330 eV (the middle of its fade, and below the program's default for many elements) and Gaussian smearing of 0.01 eV. r²SCAN relaxed the structures, at its own lattice. The values in HSE06 and a dielectric-dependent r²SCAN hybrid (10.3% exact exchange, which is 1/ε∞ in r²SCAN) are single points on those. Each supercell's energy follows our DFT code's search for lower electronic states, magnetic ones included. The reference is a perfect supercell of 576 atoms with the same length along the line. Forces are under 0.02 eV/Å, at the k-point (¼, ¼, ¼). Charged cells have Kumagai and Oba's correction, with r²SCAN's static permittivity (a mean of 12.7), and the two cells are aligned by the potential at the atoms farthest from the cores. A charge counts only where our own test finds its carriers bound to the defect, and not spread through the cell or along a core. A carrier that only a hybrid's own relaxation would trap is missed.", "search": "At the core the learned potential PET-MAD made 66 relaxations, from unlike sites and from random leaps. At each charge of the main search another learned potential relaxed 46 starts. DFT relaxed 21 structures: the lowest of those and some sites picked for their strain or bonding, and at other charges its own lowest and some with a bond opened. The perfect crystal was searched likewise, with 11 in DFT.", "known_errors": "This kind of calculation missed its small check against measurements. In Si, r²SCAN binds neutral O 44% and neutral B 90% more strongly than measured, and neutral Au 53% more weakly, though measurements average over sites. A weaker check of sites, mostly against images of nitride alloys, passed with 9 of 10: in eight cases in GaN, AlN and diamond (four from one experiment) r²SCAN puts the solute on the observed side of the core, as its size alone would, and in GaN it picks the dislocation that gathers more Al, but not the one that gathers more Mg. Binding energies in other hosts, and the charge levels, are unchecked. In 15 repeats, a cell with 1.8 times the atoms changed r²SCAN's binding by 0.025 eV (3%) on average, and by up to 0.08 eV (20%) for a charged dopant in GaAs. In 5, a longer line changed it by 0.016 eV (1%) on average. In 29 random cases, two searches from different seeds, one twice as wide and neither with exchanges of atoms, gave main values within 0.05 eV in 25. For a vacancy and an interstitial in SiC they differed by 0.6 and 0.7 eV (19 and 66%). In 6 cases the energy at some charge differed by over 0.1 eV, so the other charges and the levels are less sure. On 67 bindings in 14 semiconductors, r²SCAN in VASP differed by 0.024 eV (2%) on average, and at most by 0.18 eV (43%), for Cu in InP. That leaves out five in which VASP ended in another spin state, and those in which it gave no value. In 58 tests of r²SCAN, PBEsol and RPBE on small cells, these settings gave forces within 0.5% of those at 600 eV with the default cores.", "doubts": ["A charged defect's binding here includes the electrostatic potential of a charged line, which depends on the distance to the other core, and in a real crystal on its screening."], "charge": {"at_the_core": 2, "in_the_perfect_crystal": -1}, "binding_energy_eV": {"r²SCAN": 1.52, "HSE06": 1.8, "dielectric-dependent r²SCAN hybrid": 1.44}, "agreement": "All find attraction. They span 0.36 eV, or 23% of their mean size.", "by_charge": {"+3": {"r²SCAN at the core": "5 In at 2.55–2.97 Å, 1.0 μB, but not stable while the clean core is neutral, so the core itself may hold these carriers", "r²SCAN in the perfect crystal": "not calculated"}, "+2": {"r²SCAN at the core": "5 In at 2.55–2.97 Å, 0.0 μB", "r²SCAN in the perfect crystal": "4 In at 2.59–2.95 Å, 0.0 μB, and metastable, as freeing carriers to a band gains 0.26 eV"}, "+1": {"r²SCAN at the core": "5 In at 2.57–3.00 Å, 1.0 μB", "r²SCAN in the perfect crystal": "4 In at 2.71 Å, 3.0 μB", "binding_eV": {"r²SCAN": 2.1, "HSE06": 2.21}}, "0": {"r²SCAN at the core": "5 In at 2.58–3.00 Å, 0.0 μB", "r²SCAN in the perfect crystal": "4 In at 2.62–2.65 Å, 2.0 μB", "binding_eV": {"r²SCAN": 1.76, "HSE06": 1.89}}, "−1": {"r²SCAN at the core": "not calculated", "r²SCAN in the perfect crystal": "4 In at 2.56–2.58 Å, 1.0 μB"}, "−2": {"r²SCAN at the core": "changes the other dislocation's bonds, probably by passing carriers to it", "r²SCAN in the perfect crystal": "4 In at 2.51–2.52 Å, 0.0 μB"}}, "charge_levels": {"about": "Transitions between the charges that count, in eV above the perfect crystal's valence edge, so with no shallow, hydrogen-like ones. HSE06 has only the charges that r²SCAN makes stable, or nearly so, in or near its gap, at the core or in the crystal. The core's are given only within the window in which the clean core stays neutral, as judged by the clean array's bands and by opening a bond to trap two carriers.", "r²SCAN": {"crystal's_gap": 1.03, "in_the_perfect_crystal": {"+1/0": 0.26, "0/−1": 0.54, "−1/−2": 0.87}, "window": [0.54, 1.03], "at_the_core": {"+2/+1": 0.59, "+1/0": 0.6}, "binding_eV_with_the_Fermi_level_at_the_window's_ends": [1.87, 1.11]}, "HSE06": {"crystal's_gap": 1.36, "in_the_perfect_crystal": {"+1/0": 0.52, "0/−1": 0.77, "−1/−2": 1.09}, "window": [0.82, 1.35], "at_the_core": {"+2/0": 0.87}, "binding_eV_with_the_Fermi_level_at_the_window's_ends": [1.95, 1.05]}}, "by_place": {"about": "r²SCAN's binding at each unlike place that it relaxed, with the charge 0 there and in the perfect crystal. It leaves out 1 where the defect didn't hold that charge or the other dislocation changed, which may be lower.", "columns": ["x from the core's middle (Å)", "y", "the clean site's volume (% over the crystal's)", "nearest atoms", "binding (eV)"], "rows": [[-0.3, 0.0, 0.9, "5 In at 2.58–3.00 Å, with 0 μB, for 2 in the crystal", 1.76], [-0.3, 0.0, 0.6, "5 In at 2.58–2.99 Å, with 0 μB, for 2 in the crystal", 1.7], [-4.4, -0.1, -2.9, "4 In at 2.53–2.67 Å, with 0 μB, for 2 in the crystal", 1.06], [-2.5, -3.3, 7.4, "4 In at 2.62–2.82 Å, with 0 μB, for 2 in the crystal", 0.51]]}, "structures_in_r²SCAN": {"about": "Of the main states. Atoms are given in Å from the guest, with z along the line, and at the core y normal to {111}. The crystal's nearest neighbours are 2.56 Å apart. A Löwdin charge depends on its basis, and suits only a comparison of the two places.", "clean_core": {"period_ang": 8.35, "in_8.35_ang_of_line": {"rings_of_3_4_5_or_7_atoms": {"5": 4, "7": 8}, "atoms_without_their_four_usual_neighbours": {"In bonded to 1 In and 3 P": 4}}, "shortest_and_longest_bonds_ang": {"In–P": [2.5, 2.69], "In–In": [2.79, 2.79]}, "least_and_greatest_bond_angle_deg": [94, 139]}, "at_the_core": {"ang_from_the_core's_middle": 0.3, "side": "level with its middle", "clean_site's_Voronoi_volume_percent_over_the_crystal's": 0.9, "clean_site's_neighbours": {"In": 4}, "electron's_potential_energy_at_the_clean_site_over_the_far_atoms'_eV": 0.44, "nearest_atoms": "5 In at 2.55–2.97 Å", "ang_off_its_site": 0.88, "host_atoms_that_moved_over_0.3_bonds": 1, "Lowdin_charge_e": -0.48, "moment_added_to_the_cell_muB": 0.0, "charge_correction_eV": 0.22, "atoms": ["Ga 0.00 0.00 0.00", "In -0.04 1.24 -2.22", "In 0.02 -2.55 0.11", "In 0.04 1.22 2.26", "In -2.75 1.03 0.23", "In 2.79 0.99 0.16", "P 1.33 -3.35 -1.99", "P -2.47 -3.34 0.15", "P 1.36 -3.39 2.16", "P -0.04 3.73 -2.04", "P -0.06 3.72 2.27", "P 0.91 -0.02 4.27", "P 0.56 0.14 -4.39", "P -4.06 0.08 -1.83", "P 4.11 0.06 -1.88"]}, "in_the_perfect_crystal": {"nearest_atoms": "4 In at 2.56–2.58 Å", "ang_off_its_site": 0.01, "host_atoms_that_moved_over_0.3_bonds": 0, "Lowdin_charge_e": -0.45, "moment_added_to_the_cell_muB": 1.0, "guest's_Hirshfeld_moment_muB": 0.24, "charge_correction_eV": 0.05, "atoms": ["Ga 0.00 0.00 0.00", "In 2.43 0.81 0.11", "In 0.05 -2.56 -0.11", "In -1.21 0.98 2.05", "In -1.32 0.81 -2.05", "P -0.02 0.03 4.16", "P -0.04 0.01 -4.16", "P 1.20 -3.42 2.05", "P 3.62 0.01 -2.05", "P 2.43 3.40 0.02", "P -2.40 -3.42 -0.02", "P -1.24 3.40 -2.09", "P -3.62 0.03 2.09", "P 3.70 0.00 2.16", "P 1.24 -3.49 -2.16", "P -3.73 -0.01 -2.13", "P -1.24 3.52 2.13"]}}, "run_times": ["r²SCAN relaxation of the host alone in the dipole's cell, with a search for lower electronic states, in our DFT code (576 atoms): 53 s on one H100.", "a search of a defect's sites and shapes, with the learned potential PET-MAD, 2 runs (576 atoms): 171 to 260 s each on 16 vCPUs (AMD EPYC).", "r²SCAN relaxation of the defect in the dipole's cell, with a search for lower electronic states, in our DFT code, 21 runs (576 atoms): 55 to 386 s each on one H100.", "relaxations with a learned potential, and not DFT, 10 runs (576 atoms): 3 to 18 s each on one shared H100.", "r²SCAN relaxation of the host after the guest has left, in the dipole's cell, with a search for lower electronic states, in our DFT code, 4 runs (576 atoms): 65 to 68 s each on one H100.", "HSE06 single point of the defect in the dipole's cell, with a search for lower electronic states, in our DFT code, 4 runs (576 atoms): 114 to 129 s each on one H100.", "HSE06 single point of the host alone in the dipole's cell, with a search for lower electronic states, in our DFT code (576 atoms): 114 s on one H100.", "r²SCAN relaxation of carriers that the clean core traps, in the dipole's cell, with a search for lower electronic states, in our DFT code (576 atoms): 54 s on one H100.", "HSE06 single point of carriers that the clean core traps, in the dipole's cell, with a search for lower electronic states, in our DFT code (576 atoms): 113 s on one H200.", "r²SCAN relaxation of carriers that the clean core traps, in the dipole's cell, with a search for lower electronic states, in our DFT code (576 atoms): 85 s on one H200.", "dielectric-dependent r²SCAN hybrid single point of the defect in the dipole's cell, with a search for lower electronic states, in our DFT code (576 atoms): 159 s on one H100.", "dielectric-dependent r²SCAN hybrid single point of the host alone in the dipole's cell, with a search for lower electronic states, in our DFT code (576 atoms): 139 s on one H200.", "r²SCAN relaxation of the host alone in the perfect supercell, with a search for lower electronic states, in our DFT code (576 atoms): 46 s on one H100.", "r²SCAN relaxation of the defect in the perfect supercell, with a search for lower electronic states, in our DFT code, 8 runs (576 atoms): 74 to 721 s each on one H200.", "r²SCAN relaxation of the defect in the perfect supercell, with a search for lower electronic states, in our DFT code, 3 runs (576 atoms): 51 to 650 s each on one H100.", "HSE06 single point of the defect in the perfect supercell, with a search for lower electronic states, in our DFT code, 4 runs (576 atoms): 110 to 261 s each on one H200.", "HSE06 single point of the host alone in the perfect supercell, with a search for lower electronic states, in our DFT code (576 atoms): 111 s on one H200.", "HSE06 single point of the defect in the perfect supercell, with a search for lower electronic states, in our DFT code (576 atoms): 135 s on one H100.", "dielectric-dependent r²SCAN hybrid single point of the defect in the perfect supercell, with a search for lower electronic states, in our DFT code (576 atoms): 190 s on one H100.", "dielectric-dependent r²SCAN hybrid single point of the host alone in the perfect supercell, with a search for lower electronic states, in our DFT code (576 atoms): 148 s on one H200."]}